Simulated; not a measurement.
{"formula": "FeTaTe3", "space_group": "P2_1/m", "property": "phonon spectrum", "method": {"name": "harmonic phonons by finite displacements in r²SCAN+rVV10", "program": "The DFT code for the forces and phonopy 4.13 for the interpolation, with our own scripts for the force constants and sums", "known_error": "In our tests on crystals that r²SCAN makes magnetic metals, the highest optical frequency at Γ, without any longitudinal shift, was typically 4% from the measured one and at worst 19% (12 crystals), but it gave a stable ferromagnet (hcp Co) a large imaginary mode in two programs."}, "notes": ["The force constants are from frozen waves at 10 distinct wavevectors, on a superlattice that is at least 14 Å across.", "The k-mesh stands for a supercell 42 Å across, and not the 48 or more that we aim at in a metal, to keep within our limits on one calculation's memory and time. The softest waves were calculated again with more k-points.", "The band gap in r²SCAN+rVV10 is too small for Born charges, so the LO–TO splitting is left out near Γ, and the top of each band of modes may be too low. So may the highest frequency, and any gap between the bands may be too wide or not be real.", "The sums over the modes are given whether or not the crystal survives to each temperature, and leave out anharmonicity, thermal expansion and the spins' part.", "The k-points can move a metal's low modes far: in our tests a denser mesh raised one by half in one metal, and made a large imaginary one real in another.", "An instability that the Fermi surface causes between the calculated wavevectors could be missed, as could a weak one to a uniform strain.", "The Debye temperature is that of a Debye spectrum with the same mean frequency, and can lie far from the usual one, which rests on the sound waves.", "The dispersion's lines are in the reciprocal axes of the conventional cell, and run from Γ up to the wave that doubles the primitive cell. A point with * is interpolated, which is least sure for the lowest branches, and can make a real mode imaginary. Without the LO–TO splitting, its longitudinal modes may be too low at ζ = 0, and any interpolated point is less sure.", "Wavevectors q are in the reciprocal axes of the conventional cell.", "The values leave out spin–orbit coupling.", "The remaining notes are on the crystal's structure and ground state.", "r²SCAN's large moments can open a gap in a chalcogenide or pnictide of Fe, Co or Ni that is really a metal, as FeSe is, though a real gap may also be over twice as wide.", "r²SCAN+rVV10 can choose the wrong magnetic order, or give one to a crystal that really has none."], "caution": "Some of these results are doubtful; see the notes after them.", "structure": {"cell": {"a": 7.625, "b": 3.692, "c": 10.415, "beta": 114.09}, "sites": [["Fe", "2e", 0.0342, 0.25, 0.402], ["Ta", "2e", 0.9607, 0.25, 0.8008], ["Te", "2e", 0.2285, 0.25, 0.6783], ["Te", "2e", 0.3239, 0.25, 0.3387], ["Te", "2e", 0.7865, 0.25, 0.0005]], "relaxed_in": "r²SCAN+rVV10", "starting_structure": "a calculated one from the Materials Project"}, "values": {"has_imaginary_modes": false, "highest_frequency_cm-1": 269, "optical_frequencies_at_gamma_cm-1": [49, 53, 58, 64, 68, 81, 97, 102, 106, 108, 109, 116, 119, 120, 133, 144, 151, 155, 160, 184, 187, 204, 207, 209, 223, 263, 269], "frequencies_at_zone_boundary_cm-1": {"q = (1/2, 0, 0)": [20, 22, 33, 53, 54, 63, 64, 66, 77, 94, 102, 107, 107, 108, 117, 119, 120, 133, 143, 148, 154, 160, 184, 187, 204, 206, 208, 222, 263, 269], "q = (0, 0, 1/2)": [22, 28, 30, 35, 51, 59, 70, 73, 75, 88, 102, 102, 107, 109, 118, 120, 122, 127, 146, 152, 158, 163, 184, 186, 204, 204, 208, 225, 263, 269], "q = (1/2, 0, 1/2)": [25, 29, 37, 41, 50, 60, 72, 75, 79, 88, 102, 102, 106, 110, 116, 118, 123, 127, 145, 149, 158, 162, 186, 187, 204, 204, 208, 223, 263, 269], "q = (1/2, 1/2, 0)": [63, 63, 74, 74, 80, 80, 87, 87, 95, 95, 110, 110, 123, 123, 137, 137, 139, 139, 153, 153, 165, 165, 167, 167, 197, 197, 222, 222, 247, 247], "q = (0, 1/2, 0)": [65, 65, 75, 75, 86, 86, 88, 88, 94, 94, 111, 111, 122, 122, 135, 135, 138, 138, 153, 153, 166, 166, 167, 167, 196, 196, 222, 222, 247, 247], "q = (1/2, 1/2, 1/2)": [68, 68, 69, 69, 78, 78, 89, 89, 94, 94, 114, 114, 120, 120, 137, 137, 140, 140, 153, 153, 164, 164, 167, 167, 198, 198, 222, 222, 247, 247], "q = (0, 1/2, 1/2)": [70, 70, 76, 76, 79, 79, 87, 87, 96, 96, 113, 113, 119, 119, 136, 136, 140, 140, 153, 153, 164, 164, 168, 168, 197, 197, 222, 222, 247, 247]}, "dispersion_cm-1": {"(ζ, 0, 0)": {"ζ = 0": [0, 0, 0, 49, 53, 58, 64, 68, 81, 97, 102, 106, 108, 109, 116, 119, 121, 133, 144, 151, 155, 160, 184, 187, 204, 207, 209, 223, 263, 269], "ζ = 1/4*": [14, 15, 23, 51, 53, 59, 63, 68, 79, 96, 102, 106, 108, 109, 117, 119, 120, 133, 143, 150, 154, 160, 184, 187, 204, 206, 209, 223, 263, 269], "ζ = 1/2": [20, 22, 33, 53, 54, 63, 64, 66, 77, 94, 102, 107, 107, 108, 117, 119, 120, 133, 143, 148, 154, 160, 184, 187, 204, 206, 208, 222, 263, 269]}, "(0, ζ, 0)": {"ζ = 0": [0, 0, 0, 49, 53, 58, 64, 68, 81, 97, 102, 106, 108, 109, 116, 119, 121, 133, 144, 151, 155, 160, 184, 187, 204, 207, 209, 223, 263, 269], "ζ = 1/4*": [37, 45, 57, 63, 64, 67, 76, 86, 96, 98, 100, 110, 115, 125, 132, 132, 135, 137, 146, 155, 159, 163, 173, 175, 201, 203, 211, 226, 254, 259], "ζ = 1/2": [65, 65, 75, 75, 86, 86, 88, 88, 94, 94, 111, 111, 122, 122, 135, 135, 138, 138, 153, 153, 166, 166, 167, 167, 196, 196, 222, 222, 247, 247]}, "(0, 0, ζ)": {"ζ = 0": [0, 0, 0, 49, 53, 58, 64, 68, 81, 97, 102, 106, 108, 109, 116, 119, 121, 133, 144, 151, 155, 160, 184, 187, 204, 207, 209, 223, 263, 269], "ζ = 1/4*": [12, 17, 30, 39, 46, 64, 68, 68, 79, 94, 102, 103, 107, 109, 118, 118, 122, 130, 145, 152, 156, 161, 184, 187, 204, 206, 208, 224, 263, 269], "ζ = 1/2": [22, 28, 30, 35, 51, 59, 70, 73, 75, 88, 102, 102, 107, 109, 118, 120, 122, 127, 146, 152, 158, 163, 184, 186, 204, 204, 208, 225, 263, 269]}}, "density_of_states": {"bin_width_cm-1": 20, "percent_of_modes": [0, 3, 6, 12, 11, 12, 13, 10, 9, 5, 7, 4, 4, 2]}, "mean_frequency_cm-1": 133, "mean_frequency_by_element_cm-1": {"Fe": 191, "Ta": 118, "Te": 118}, "debye_temperature_of_the_mean_frequency_K": 255, "widest_gap_cm-1": 21, "branch_groups": [{"branches": 24, "range_cm-1": [0, 187], "kinetic_energy_percent": {"Te": 69, "Ta": 24}}, {"branches": 4, "range_cm-1": [196, 226], "kinetic_energy_percent": {"Fe": 70, "Te": 24}}, {"branches": 2, "range_cm-1": [247, 269], "kinetic_energy_percent": {"Fe": 73, "Te": 25}}], "zero_point_energy_meV_per_atom": 24.7, "vibrational_free_energy_meV_per_atom": {"50 K": 24, "100 K": 18, "200 K": -6, "298 K": -42, "600 K": -196, "1000 K": -459}, "vibrational_entropy_J_per_K_mol_atoms": {"50 K": 5.8, "100 K": 15.8, "200 K": 30.3, "298 K": 39.6, "600 K": 56.7, "1000 K": 69.3}, "isochoric_heat_capacity_J_per_K_mol_atoms": {"50 K": 10.1, "100 K": 18.3, "200 K": 22.9, "298 K": 24.0, "600 K": 24.7, "1000 K": 24.9}, "isochoric_specific_heat_at_298_K_J_per_g_K": 0.193, "mean_on_site_force_constant_N_per_m": {"Fe": 133, "Ta": 177, "Te": 124}, "rms_displacement_along_one_axis_at_298_K_Å": {"Fe": 0.103, "Ta": 0.091, "Te": 0.099}, "rms_displacement_along_one_axis_at_0_K_Å": {"Fe": 0.045, "Ta": 0.033, "Te": 0.038}, "rms_displacement_by_axis_at_298_K_Å": {"Fe": {"a": 0.109, "b": 0.101, "c": 0.093}, "Ta": {"a": 0.097, "b": 0.089, "c": 0.081}, "Te": {"a": 0.102, "b": 0.096, "c": 0.097}}}, "ground_state": {"method": "r²SCAN+rVV10", "program": "dft", "energy_above_hull_meV_per_atom": 0, "magnetic_order": "antiferromagnetic"}, "notes_on_the_results": {"notes": ["With so small a gap the electrons are smeared by 0.15 eV, as a metal's are, which can put some of them across it.", "The zone's boundary is listed only where a wave doubles the cell. The softest mode there has 60% of its kinetic energy on Te, 30% on Ta and 10% on Fe, and moves the atoms mostly along c.", "It's calculated as a metal, without LO–TO splitting, so if the real crystal has a gap, the top of each band of modes may be too low.", "The forces are those of its calculated antiferromagnetic order at 0 K."]}, "run_times": {"this_property": ["r²SCAN+rVV10 single point, 134 runs (spin-polarised): from 32 s (10 atoms, 256 k-points) to 5.3 min (40 atoms, 64 k-points) on 16 vCPUs (AMD EPYC), summing to 5.9 h.", "phonopy, phonon spectrum and thermal properties from given force constants (10 atoms): 2 s on 4 vCPUs (AMD EPYC).", "phonopy, phonon density of states from given force constants (10 atoms): 2 s on 4 vCPUs (AMD EPYC).", "phonopy, phonon dispersion from given force constants (10 atoms): 2 s on 4 vCPUs (AMD EPYC).", "Together these used 95 vCPU-hours."]}}